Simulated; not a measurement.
{"series": "Loss of NMe2 from Zr(NMe2)ₙ(OiPr)₄₋ₙ as a radical, in the gas", "what_changes": "the number of NMe2 ligands, n", "about": "These values are gathered from the members' own records, and the series may have further members that aren't given here. A pair of members is compared in the methods that have both. The methods disagree on it if two put it in opposite orders, each by more than any stated margin, and it's otherwise too close to tell if one is within that margin. Signs are counted likewise. A percentage is null where the mean size is within the margin. Agreement between methods doesn't show that they're right.", "quantities": [{"quantity": "the reaction's enthalpy at 298 K, in kJ/mol", "methods_and_checks": ["Single points, in Gaussian bases, on PBE0-D3(BJ) structures, with shared vibrational and spin–orbit terms. CCSD(T) is in a triple-zeta basis, with MP2's correction to quadruple zeta. A member may never have been made. The check that follows covers only the members that are marked as within it. On 30 measured transition metals' bond enthalpies (nearly all to F, Cl or methyl, and none of them to Zr or Hf), ωB97M-V is off by a mean of 18 kJ/mol (4.8%), and passes the marks that were set beforehand."], "members": [{"member": "Zr(NMe2)(OiPr)3", "ωB97M-V": 357.1, "PBE0-D3(BJ)": 345.5, "r²SCAN-D4": 333.7, "ωB97M(2)": 358.5}, {"member": "Zr(NMe2)2(OiPr)2", "ωB97M-V": 358.1, "PBE0-D3(BJ)": 344.3, "r²SCAN-D4": 332.5, "ωB97M(2)": 359.7, "CCSD(T)": 361.8}, {"member": "Zr(NMe2)3(OiPr)", "ωB97M-V": 366.3, "PBE0-D3(BJ)": 350.2, "r²SCAN-D4": 340.2, "ωB97M(2)": 369.2, "CCSD(T)": 369.5}, {"member": "Zr(NMe2)4", "ωB97M-V": 367.7, "PBE0-D3(BJ)": 350.6, "r²SCAN-D4": 339.1, "ωB97M(2)": 370.3, "CCSD(T)": 369.7}], "agreement": {"margin": 4.0, "all methods": {"on_each_member's_sign": {"agree": 4, "disagree": 0}, "on_each_pair's_order": {"agree": 4, "disagree": 0, "too_close_to_tell": 2}}, "PBE0-D3(BJ) against ωB97M-V": {"on_each_member's_sign": {"agree": 4, "disagree": 0}, "on_each_pair's_order": {"agree": 4, "disagree": 0, "too_close_to_tell": 2}, "mean_difference": -14.7, "mean_absolute_difference_as_percent_of_the_mean_size": 4.0, "mean_absolute_difference_in_changes_between_members_as_percent_of_their_mean_size": 47.0}, "r²SCAN-D4 against ωB97M-V": {"on_each_member's_sign": {"agree": 4, "disagree": 0}, "on_each_pair's_order": {"agree": 4, "disagree": 0, "too_close_to_tell": 2}, "mean_difference": -25.9, "mean_absolute_difference_as_percent_of_the_mean_size": 7.2, "mean_absolute_difference_in_changes_between_members_as_percent_of_their_mean_size": 40.2}, "ωB97M(2) against ωB97M-V": {"on_each_member's_sign": {"agree": 4, "disagree": 0}, "on_each_pair's_order": {"agree": 4, "disagree": 0, "too_close_to_tell": 2}, "mean_difference": 2.12, "mean_absolute_difference_as_percent_of_the_mean_size": 0.6, "mean_absolute_difference_in_changes_between_members_as_percent_of_their_mean_size": 13.8}, "CCSD(T) against ωB97M-V": {"on_each_member's_sign": {"agree": 3, "disagree": 0}, "on_each_pair's_order": {"agree": 2, "disagree": 0, "too_close_to_tell": 1}, "mean_difference": 2.97, "mean_absolute_difference_as_percent_of_the_mean_size": 0.8, "mean_absolute_difference_in_changes_between_members_as_percent_of_their_mean_size": 17.7}}}, {"quantity": "the length of the bond that breaks, in Å", "methods_and_checks": ["Relaxed in PBE0-D3(BJ), in the DFT code. On 33 measured gas-phase bond lengths, PBE0-D3(BJ) is off by a mean of 0.009 Å (0.5%), and passes the marks that were set beforehand."], "members": [{"member": "Zr(NMe2)(OiPr)3", "PBE0-D3(BJ)": 2.043}, {"member": "Zr(NMe2)2(OiPr)2", "PBE0-D3(BJ)": 2.05}, {"member": "Zr(NMe2)3(OiPr)", "PBE0-D3(BJ)": 2.047}, {"member": "Zr(NMe2)4", "PBE0-D3(BJ)": 2.056}]}]}